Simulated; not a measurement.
{"material": "amorphous Zn₈₀Al₂₀ oxide", "family": "amorphous oxide semiconductors", "design": {"base": "Zn", "second": "Al", "second_percent": 20, "third": null, "third_percent": 0, "fourth": null, "fourth_percent": 0}, "nominal_atomic_percent": {"Al": 9.52, "O": 52.38, "Zn": 38.1}, "method": "One cell of this glass, which learned potentials quenched from the melt and DFT then relaxed. One cell's values scatter about the glass's. Springs kept the hot anions from pairing. So fast a quench leaves more disorder than a real glass has, and the composition may really crystallise or unmix. VASP then calculated the cells in r²SCAN+rVV10 at one k-point, without spin. A cell counts as relaxed if no force is over 0.15 eV/Å. A learned potential proposes how the ions follow a strain or a field, and directions in which it slides are pinned. That can leave one cell's modulus a fifth too high. The moduli are Voigt's averages, an upper bound. Neighbours are counted within 1.32 times the cation's usual distance to its three nearest anions, and their means are over the cations. The mean bond length averages each kind of bond's median. The formation energy is from the elements' crystals and molecules, whose runs had their own cutoff and k-meshes, with no correction. The electrons' responses are plain r²SCAN's. ε∞ is from our DFT code, by perturbation theory on a 3×3×3 mesh, with the cells as VASP had relaxed them. The ions' part of κ is VASP's, with Born charges from a finite field at one k-point. The spectrum is VASP's, of independent electrons on a 3×3×3 mesh, with the empty bands raised by HSE06's shift. Tauc's line is fitted where α is 30,000 to 200,000 per cm, and no gap is given where it ends well below the cells' lowest transitions. The index is at 633 nm, from our DFT code's ε∞, with that spectrum's dispersion.", "check_against_measurements": {"summary": "Against measurements on dense films and bulk glasses of oxides and oxynitrides, this method's mean error, and its root-mean-square error in a change, were: density 1% low and 5% (45 cases); Young's modulus 18% low and 21% (29 cases); index 1% high and 3% (34 cases); dielectric constant κ 3% low and 37% (76 cases); Tauc gap 13% low and 23% (31 cases, and 1 with no value). Over amorphous materials of all sorts, they were 1% high and 2% for 50 bond lengths, and 1% high and 13% for 53 coordination numbers. No formation energy or thermal conductivity was compared. Those cases had ε∞ from VASP's finite field at one k-point, so the index and κ with our DFT code's ε∞ haven't been compared with measurements.", "properties": {"density": {"bar": "met", "least_change_taken_as_resolved": "12%"}, "Young's modulus": {"bar": "missed, with an error in a change of 21% (23% among films), against a bar of 11% and 64% for predicting no change", "least_change_taken_as_resolved": "26%"}, "refractive index": {"bar": "missed, with an error in a change of 4.1% among films, against a bar of 3.5% and 19% for predicting no change", "least_change_taken_as_resolved": "7%"}, "dielectric constant κ": {"bar": "missed, with an error in a change of 37% (45% among films), against a bar of 15% and 90% for predicting no change", "least_change_taken_as_resolved": "57%"}, "mean bond length": {"bar": "missed, with an error in a change of 2.7% among films, against a bar of 2% and 22% for predicting no change", "least_change_taken_as_resolved": "4%"}, "mean coordination number": {"bar": "missed, with an error in a change of 13% (15% among films), against a bar of 10% and 69% for predicting no change", "least_change_taken_as_resolved": "17%"}}}, "atoms_in_the_cell": {"Al": 10, "O": 54, "Zn": 39}, "density_g_per_cm3": 4.909, "youngs_modulus_gpa": 93.427, "mean_coordination": 4.143, "mean_bond_length_angstrom": 1.939, "formation_energy_ev_per_atom": -1.943, "static_dielectric_constant": 10.776, "refractive_index": 1.956, "bulk_modulus_gpa": 101.758, "shear_modulus_gpa": 34.68, "electronic_dielectric_constant": 3.677, "hse06_gap_between_levels_at_gamma_ev": 3.042, "failures": [], "structure_from_the_learned_potential": {"cubic_cell_side_angstrom": 10.77, "positions_angstrom": {"Al": [[8.797, 10.056, 7.145], [2.116, 4.386, 3.486], [6.375, 2.251, 5.413], [6.506, 6.193, 0.998], [0.797, 10.518, 0.155], [1.786, 3.544, 6.606], [7.212, 9.017, 2.275], [6.026, 6.153, 8.837], [1.169, 7.228, 9.183], [8.305, 7.032, 7.11]], "O": [[8.745, 9.21, 3.233], [4.419, 1.258, 8.504], [7.895, 10.19, 5.669], [7.159, 7.41, 8.356], [6.72, 7.292, 2.354], [4.888, 6.277, 7.465], [4.159, 0.423, 0.956], [0.892, 8.856, 9.717], [5.102, 5.256, 1.636], [2.2, 10.198, 6.742], [3.523, 8.146, 1.663], [5.009, 1.091, 5.386], [5.057, 9.151, 6.519], [10.582, 6.157, 9.31], [10.26, 0.304, 7.321], [9.237, 3.193, 9.092], [7.029, 2.28, 7.023], [7.97, 5.292, 0.652], [5.618, 6.856, 10.396], [10.402, 6.705, 4.714], [3.59, 3.304, 10.708], [4.222, 9.044, 9.088], [8.609, 5.31, 7.177], [2.902, 10.583, 3.752], [2.606, 6.438, 10.059], [7.574, 10.264, 8.472], [7.31, 10.334, 1.036], [7.483, 7.192, 5.519], [5.882, 9.724, 3.225], [0.809, 9.345, 1.561], [6.958, 1.895, 10.289], [5.62, 3.748, 4.868], [4.988, 6.308, 4.484], [10.646, 0.756, 4.07], [9.117, 2.557, 1.552], [0.448, 3.948, 3.293], [1.14, 1.16, 1.418], [8.518, 8.128, 0.482], [3.303, 4.021, 7.471], [7.582, 1.822, 4.212], [3.198, 3.037, 2.98], [9.426, 8.391, 7.002], [0.287, 4.521, 6.46], [6.319, 4.475, 9.196], [2.512, 5.706, 2.369], [1.13, 2.873, 8.249], [2.188, 2.025, 5.784], [2.45, 4.86, 5.16], [9.935, 0.211, 10.271], [6.155, 2.787, 1.827], [1.938, 7.148, 7.506], [10.654, 6.696, 1.597], [1.87, 0.515, 9.705], [8.41, 4.833, 3.77]], "Zn": [[6.411, 1.293, 8.536], [10.13, 5.54, 2.994], [10.452, 4.514, 8.333], [4.367, 4.835, 5.864], [1.207, 10.581, 2.989], [3.277, 8.669, 7.285], [7.676, 3.778, 7.959], [8.761, 0.335, 4.188], [10.441, 1.669, 8.825], [0.811, 0.628, 5.782], [3.276, 5.067, 0.667], [8.546, 1.046, 0.555], [6.018, 9.055, 8.269], [8.347, 3.563, 10.74], [2.924, 2.597, 8.985], [10.749, 2.259, 2.564], [9.104, 8.2, 4.882], [1.111, 6.298, 5.886], [5.995, 10.159, 5.077], [5.057, 3.807, 3.012], [2.903, 1.947, 1.242], [9.403, 6.446, 0.009], [5.546, 7.425, 5.921], [3.749, 10.765, 9.863], [9.874, 8.496, 1.828], [9.431, 4.919, 5.441], [1.669, 7.435, 1.663], [6.926, 6.064, 3.983], [4.269, 6.768, 2.814], [8.348, 9.556, 10.096], [5.608, 3.382, 10.687], [1.036, 10.109, 8.265], [3.647, 0.77, 6.793], [7.824, 3.171, 2.882], [3.408, 1.567, 4.263], [3.21, 5.718, 8.299], [3.996, 7.882, 10.587], [4.099, 9.854, 2.478], [5.986, 0.964, 1.232]]}}, "structure_relaxed_by_dft": {"cubic_cell_side_angstrom": 10.761, "positions_angstrom": {"Al": [[8.791, 10.053, 7.139], [2.102, 4.384, 3.493], [6.373, 2.264, 5.401], [6.513, 6.195, 1.007], [0.796, 10.499, 0.15], [1.793, 3.548, 6.592], [7.189, 9.022, 2.298], [6.036, 6.146, 8.84], [1.174, 7.221, 9.174], [8.32, 7.026, 7.11]], "O": [[8.742, 9.216, 3.209], [4.424, 1.256, 8.501], [7.896, 10.171, 5.656], [7.167, 7.404, 8.353], [6.731, 7.296, 2.359], [4.901, 6.268, 7.468], [4.146, 0.422, 0.96], [0.916, 8.85, 9.716], [5.105, 5.263, 1.646], [2.194, 10.194, 6.733], [3.519, 8.138, 1.669], [5.006, 1.112, 5.379], [5.046, 9.156, 6.512], [10.581, 6.147, 9.279], [10.247, 0.314, 7.318], [9.229, 3.191, 9.093], [7.04, 2.279, 7.004], [7.963, 5.266, 0.675], [5.621, 6.848, 10.395], [10.395, 6.715, 4.696], [3.576, 3.308, 10.698], [4.217, 9.032, 9.078], [8.601, 5.302, 7.164], [2.888, 10.564, 3.768], [2.606, 6.427, 10.046], [7.558, 10.26, 8.453], [7.288, 10.291, 1.019], [7.494, 7.196, 5.521], [5.868, 9.736, 3.23], [0.807, 9.327, 1.557], [6.956, 1.886, 10.29], [5.637, 3.771, 4.863], [4.98, 6.328, 4.498], [10.632, 0.761, 4.068], [9.096, 2.531, 1.554], [0.434, 3.947, 3.298], [1.132, 1.154, 1.407], [8.517, 8.082, 0.424], [3.307, 4.014, 7.468], [7.564, 1.82, 4.195], [3.186, 3.041, 2.979], [9.433, 8.392, 7.007], [0.282, 4.504, 6.438], [6.314, 4.466, 9.203], [2.506, 5.705, 2.382], [1.129, 2.874, 8.239], [2.196, 2.025, 5.781], [2.452, 4.849, 5.164], [9.919, 0.186, 10.26], [6.12, 2.776, 1.829], [1.944, 7.138, 7.499], [10.644, 6.681, 1.578], [1.865, 0.521, 9.69], [8.397, 4.829, 3.763]], "Zn": [[6.417, 1.305, 8.526], [10.106, 5.546, 2.984], [10.459, 4.492, 8.323], [4.376, 4.835, 5.873], [1.194, 10.57, 2.988], [3.267, 8.662, 7.271], [7.674, 3.779, 7.951], [8.751, 0.342, 4.172], [10.429, 1.667, 8.83], [0.803, 0.644, 5.782], [3.262, 5.071, 0.67], [8.538, 1.011, 0.568], [6.009, 9.044, 8.258], [8.319, 3.538, 10.735], [2.918, 2.579, 8.98], [10.736, 2.258, 2.558], [9.11, 8.221, 4.868], [1.1, 6.295, 5.879], [5.995, 10.167, 5.083], [5.045, 3.822, 3.015], [2.894, 1.949, 1.242], [9.404, 6.402, 10.753], [5.564, 7.432, 5.93], [3.744, 10.754, 9.856], [9.845, 8.481, 1.779], [9.423, 4.886, 5.425], [1.66, 7.435, 1.681], [6.92, 6.067, 3.992], [4.266, 6.763, 2.822], [8.329, 9.524, 10.058], [5.592, 3.373, 10.687], [1.03, 10.101, 8.251], [3.648, 0.773, 6.789], [7.798, 3.181, 2.864], [3.407, 1.567, 4.255], [3.219, 5.706, 8.295], [3.996, 7.877, 10.582], [4.083, 9.85, 2.481], [5.981, 0.952, 1.23]]}}, "run_times": ["r²SCAN response to a field in our DFT code, 4 runs (103 to 105 atoms): 25 to 29 s each on one H100."]}